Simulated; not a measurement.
{"material": "monolayer GaS on graphite", "family": "contacts to monolayer semiconductors", "design": {"channel": "GaS", "contact": "graphite", "face": null}, "system": "monolayer GaS on graphite", "channel": "GaS", "contact": "graphite", "contact_structure": "Bernal", "contact_face": "(0001)", "method": "One unstrained sheet on a slab of the contact, relaxed in r²SCAN+rVV10 by our DFT code, with 0.1 eV of Gaussian smearing, from a structure that the learned potential PET-MAD had chosen and relaxed. The free sheet's HSE06 band edges, with spin–orbit shifts from r²SCAN in VASP, are placed by the electrostatic potential at the sheet's innermost atoms. The values are the cells' weighted mean.", "check_against_measurements": {"summary": "Against published spectra of 18 monolayers on clean conductors (such as those of Bruix et al.), hole barriers were 0.20 eV off (root mean square, and 0.64 at worst), and the change from one channel to another 0.13 eV off, while three monolayer transistors' electron barriers (Xing et al. and Liu et al.) were 0.16 to 0.63 eV under the calculated ones. The change from one contact to another is much less sure: in those spectra it was 0.23 eV off, no better than predicting no change (0.20), and in devices, mostly of thicker flakes that were calculated as one sheet, it was 0.34 eV off against 0.42, a gain that rests on one laboratory's series, with only 5 of 14 large calculated changes measured at half their size or more. One more measured contact gave no result, as its relaxation didn't settle. A later comparison, with one spectrum each of MoSSe, WSSe, PtTe₂, phosphorene, arsenene and PbI₂ (such as that of Sakano et al.), was worse: their hole barriers were 0.38 eV off (0.73 for phosphorene), and a change of channel 0.41 eV, against 0.73 for predicting none. Beyond those, only the dichalcogenides of Mo and W, PtSe₂, InSe and GaSe were compared. The other properties, the metallic compounds and most of the other contacts weren't.", "properties": {"electron barrier": {"bar": "missed, with an error of 0.23 eV in a change of contact in spectra, against 0.20 for predicting no change, though it met the bar in devices and, over all the spectra, for a change of channel", "least_change_taken_as_resolved": "0.45 eV"}, "hole barrier": {"bar": "missed, with an error of 0.23 eV in a change of contact in spectra, against 0.20 for predicting no change, though it met the bar in devices and, over all the spectra, for a change of channel", "least_change_taken_as_resolved": "0.45 eV"}}, "failed": {"a barrier's change between two contacts, against spectra": "an error in a change of 0.23 eV, against a bar of 0.40 and 0.20 for predicting no change, though it beat that against devices"}}, "limits": "This is an ideal, clean and static contact to an undoped sheet, unlike a metal that is evaporated straight onto one. The free sheet's edges are moved rigidly, which leaves out the contact's screening of the gap and the mixing of their states. Barriers read from transistors can be far lower. Only pure Fe, Co and Ni have spin, and no charge density wave is looked for, though a contact's free top layer can relax into one. The sheet can shift one thin slab's work function by up to about 0.3 eV.", "definitions": "The electron barrier is the sheet's conduction edge less the Fermi level, and the hole barrier the Fermi level less its valence edge. The spacing is between the two facing planes of atoms. The work of separation parts the two without letting either relax.", "free_sheet": {"structure": "GaSe type", "lattice_A": [3.576, 3.576], "ionisation_energy_eV": 6.808, "electron_affinity_eV": 3.534}, "values": {"electron_barrier_eV": 1.003, "hole_barrier_eV": 2.272, "work_function_of_slab_underside_eV": 4.338, "vacuum_level_change_on_adding_sheet_eV": 0.201, "rigid_work_of_separation_J_per_m2": 0.285, "spacing_between_outer_planes_A": 3.413}, "cells": [{"contact_thickness": "3 layers", "contact_strains": [0.0024, 0.0024], "area_A2": 99.67, "weight": 1, "values": {"electron_barrier_eV": 1.003, "hole_barrier_eV": 2.272, "work_function_of_slab_underside_eV": 4.338, "vacuum_level_change_on_adding_sheet_eV": 0.201, "rigid_work_of_separation_J_per_m2": 0.285, "spacing_between_outer_planes_A": 3.413}, "largest_force_eV_per_A": 0.012, "structure_from_learned_potential": {"cell_A": [[10.728, 0.0, 0.0], [-5.364, 9.291, 0.0], [0.0, 0.0, 29.329]], "symbols": ["Ga", "Ga", "S", "S", "Ga", "Ga", "S", "S", "Ga", "Ga", "S", "S", "Ga", "Ga", "S", "S", "Ga", "Ga", "S", "S", "Ga", "Ga", "S", "S", "Ga", "Ga", "S", "S", "Ga", "Ga", "S", "S", "Ga", "Ga", "S", "S", "C", "C", "C", "C", "C", "C", "C", "C", "C", "C", "C", "C", "C", "C", "C", "C", "C", "C", "C", "C", "C", "C", "C", "C", "C", "C", "C", "C", "C", "C", "C", "C", "C", "C", "C", "C", "C", "C", "C", "C", "C", "C", "C", "C", "C", "C", "C", "C", "C", "C", "C", "C", "C", "C", "C", "C", "C", "C", "C", "C", "C", "C", "C", "C", "C", "C", "C", "C", "C", "C", "C", "C", "C", "C", "C", "C", "C", "C", "C", "C", "C", "C", "C", "C", "C", "C", "C", "C", "C", "C", "C", "C", "C", "C", "C", "C", "C", "C", "C", "C", "C", "C", "C", "C", "C", "C", "C", "C", "C", "C", "C", "C", "C", "C"], "positions_A": [[6.318, 5.2, 21.249], [6.315, 5.202, 18.799], [6.316, 7.265, 22.329], [6.314, 7.27, 17.718], [4.528, 8.294, 21.247], [4.525, 8.296, 18.8], [4.528, 10.361, 22.325], [4.53, 10.362, 17.722], [2.741, 11.394, 21.246], [2.742, 11.398, 18.798], [2.741, 13.458, 22.329], [2.742, 13.464, 17.716], [9.894, 5.196, 21.249], [9.895, 5.198, 18.801], [9.893, 7.264, 22.324], [9.892, 7.263, 17.72], [8.105, 8.295, 21.248], [8.106, 8.298, 18.8], [8.107, 10.361, 22.328], [8.109, 10.359, 17.714], [6.32, 11.391, 21.247], [6.322, 11.392, 18.799], [6.317, 13.456, 22.329], [6.314, 13.454, 17.714], [13.468, 5.198, 21.248], [13.467, 5.199, 18.798], [13.468, 7.264, 22.328], [13.464, 7.265, 17.714], [11.682, 8.296, 21.247], [11.68, 8.3, 18.798], [11.682, 10.362, 22.328], [11.684, 10.364, 17.713], [9.895, 11.392, 21.247], [9.896, 11.398, 18.797], [9.892, 13.459, 22.326], [9.891, 13.462, 17.707], [-3.079, 8.32, 14.299], [-2.797, 5.875, 14.294], [-0.82, 7.342, 14.286], [1.156, 8.809, 14.291], [-0.538, 4.898, 14.297], [1.438, 6.364, 14.29], [3.414, 7.831, 14.287], [-0.256, 2.453, 14.293], [1.721, 3.92, 14.286], [3.697, 5.386, 14.285], [5.673, 6.853, 14.29], [0.027, 0.007, 14.295], [2.003, 1.475, 14.287], [3.979, 2.941, 14.28], [5.955, 4.408, 14.285], [4.261, 0.497, 14.285], [6.237, 1.964, 14.28], [8.214, 3.43, 14.287], [8.496, 0.985, 14.29], [1.438, 0.171, 14.297], [-3.643, 7.016, 14.293], [-1.667, 8.483, 14.291], [5.673, 0.66, 14.281], [-1.385, 6.038, 14.294], [0.591, 7.505, 14.29], [2.568, 8.972, 14.292], [-1.103, 3.593, 14.295], [0.874, 5.06, 14.289], [2.85, 6.527, 14.284], [4.826, 7.994, 14.295], [9.908, 1.148, 14.287], [1.156, 2.616, 14.292], [3.132, 4.082, 14.284], [5.108, 5.549, 14.287], [3.414, 1.638, 14.28], [5.391, 3.104, 14.28], [7.366, 4.571, 14.286], [7.649, 2.126, 14.289], [-3.105, 8.313, 10.67], [-2.823, 5.868, 10.67], [-0.847, 7.335, 10.67], [1.129, 8.802, 10.67], [-0.565, 4.89, 10.67], [1.412, 6.357, 10.67], [3.388, 7.824, 10.67], [-0.282, 2.445, 10.67], [1.694, 3.912, 10.67], [3.67, 5.379, 10.67], [5.646, 6.846, 10.67], [0.0, 0.0, 10.67], [1.976, 1.467, 10.67], [3.952, 2.934, 10.67], [5.928, 4.401, 10.67], [4.235, 0.489, 10.67], [6.211, 1.956, 10.67], [8.187, 3.423, 10.67], [8.469, 0.978, 10.67], [2.823, 0.326, 10.67], [-2.258, 7.172, 10.67], [-0.282, 8.639, 10.67], [7.058, 0.815, 10.67], [0.0, 6.194, 10.67], [1.976, 7.661, 10.67], [3.952, 9.128, 10.67], [0.282, 3.749, 10.67], [2.258, 5.216, 10.67], [4.235, 6.683, 10.67], [-4.517, 8.15, 10.67], [0.565, 1.304, 10.67], [2.541, 2.771, 10.67], [4.517, 4.238, 10.67], [6.493, 5.705, 10.67], [4.799, 1.793, 10.67], [6.775, 3.26, 10.67], [-1.976, 4.727, 10.67], [9.034, 2.282, 10.67], [-3.105, 8.313, 7.0], [-2.823, 5.868, 7.0], [-0.847, 7.335, 7.0], [1.129, 8.802, 7.0], [-0.565, 4.89, 7.0], [1.412, 6.357, 7.0], [3.388, 7.824, 7.0], [-0.282, 2.445, 7.0], [1.694, 3.912, 7.0], [3.67, 5.379, 7.0], [5.646, 6.846, 7.0], [0.0, 0.0, 7.0], [1.976, 1.467, 7.0], [3.952, 2.934, 7.0], [5.928, 4.401, 7.0], [4.235, 0.489, 7.0], [6.211, 1.956, 7.0], [8.187, 3.423, 7.0], [8.469, 0.978, 7.0], [1.412, 0.163, 7.0], [-3.67, 7.009, 7.0], [-1.694, 8.476, 7.0], [5.646, 0.652, 7.0], [-1.412, 6.031, 7.0], [0.565, 7.498, 7.0], [2.541, 8.964, 7.0], [-1.129, 3.586, 7.0], [0.847, 5.053, 7.0], [2.823, 6.52, 7.0], [4.799, 7.987, 7.0], [9.881, 1.141, 7.0], [1.129, 2.608, 7.0], [3.105, 4.075, 7.0], [5.082, 5.542, 7.0], [3.388, 1.63, 7.0], [5.364, 3.097, 7.0], [7.34, 4.564, 7.0], [7.622, 2.119, 7.0]]}, "structure_after_dft": {"cell_A": [[10.728, 0.0, 0.0], [-5.364, 9.291, 0.0], [0.0, 0.0, 29.329]], "symbols": ["Ga", "Ga", "S", "S", "Ga", "Ga", "S", "S", "Ga", "Ga", "S", "S", "Ga", "Ga", "S", "S", "Ga", "Ga", "S", "S", "Ga", "Ga", "S", "S", "Ga", "Ga", "S", "S", "Ga", "Ga", "S", "S", "Ga", "Ga", "S", "S", "C", "C", "C", "C", "C", "C", "C", "C", "C", "C", "C", "C", "C", "C", "C", "C", "C", "C", "C", "C", "C", "C", "C", "C", "C", "C", "C", "C", "C", "C", "C", "C", "C", "C", "C", "C", "C", "C", "C", "C", "C", "C", "C", "C", "C", "C", "C", "C", "C", "C", "C", "C", "C", "C", "C", "C", "C", "C", "C", "C", "C", "C", "C", "C", "C", "C", "C", "C", "C", "C", "C", "C", "C", "C", "C", "C", "C", "C", "C", "C", "C", "C", "C", "C", "C", "C", "C", "C", "C", "C", "C", "C", "C", "C", "C", "C", "C", "C", "C", "C", "C", "C", "C", "C", "C", "C", "C", "C", "C", "C", "C", "C", "C", "C"], "positions_A": [[6.346, 5.226, 21.004], [6.348, 5.228, 18.565], [6.347, 7.29, 22.081], [6.346, 7.294, 17.493], [4.558, 8.322, 21.007], [4.558, 8.321, 18.57], [4.56, 10.387, 22.08], [4.559, 10.387, 17.497], [2.771, 11.42, 21.006], [2.772, 11.423, 18.569], [2.769, 13.485, 22.081], [2.773, 13.486, 17.491], [9.923, 5.225, 21.009], [9.923, 5.225, 18.571], [9.924, 7.29, 22.082], [9.924, 7.29, 17.496], [8.135, 8.322, 21.008], [8.136, 8.322, 18.571], [8.137, 10.388, 22.081], [8.137, 10.384, 17.492], [6.349, 11.418, 21.006], [6.35, 11.418, 18.569], [6.347, 13.483, 22.081], [6.344, 13.481, 17.492], [13.497, 5.225, 21.004], [13.497, 5.225, 18.566], [13.498, 7.289, 22.081], [13.496, 7.291, 17.494], [11.711, 8.323, 21.007], [11.71, 8.324, 18.571], [11.711, 10.388, 22.08], [11.715, 10.387, 17.493], [9.924, 11.419, 21.002], [9.925, 11.42, 18.564], [9.922, 13.484, 22.077], [9.923, 13.486, 17.49], [-3.079, 8.323, 14.083], [-2.796, 5.878, 14.08], [-0.82, 7.345, 14.075], [1.156, 8.812, 14.084], [-0.538, 4.9, 14.084], [1.438, 6.367, 14.08], [3.414, 7.834, 14.079], [-0.256, 2.455, 14.08], [1.721, 3.922, 14.076], [3.697, 5.39, 14.082], [5.673, 6.856, 14.078], [0.027, 0.011, 14.08], [2.003, 1.478, 14.077], [3.979, 2.944, 14.08], [5.956, 4.411, 14.081], [4.262, 0.5, 14.079], [6.237, 1.967, 14.077], [8.214, 3.433, 14.078], [8.496, 0.989, 14.08], [1.438, 0.174, 14.084], [-3.643, 7.019, 14.078], [-1.667, 8.486, 14.08], [5.673, 0.663, 14.078], [-1.385, 6.042, 14.081], [0.591, 7.508, 14.081], [2.568, 8.975, 14.085], [-1.103, 3.596, 14.083], [0.874, 5.064, 14.078], [2.85, 6.53, 14.078], [4.826, 7.997, 14.081], [9.908, 1.152, 14.075], [1.156, 2.618, 14.079], [3.132, 4.085, 14.081], [5.108, 5.553, 14.082], [3.414, 1.641, 14.076], [5.391, 3.107, 14.081], [7.367, 4.574, 14.077], [7.649, 2.13, 14.08], [-3.105, 8.313, 10.741], [-2.823, 5.868, 10.741], [-0.847, 7.335, 10.741], [1.129, 8.802, 10.741], [-0.565, 4.89, 10.741], [1.412, 6.357, 10.741], [3.388, 7.824, 10.741], [-0.282, 2.445, 10.741], [1.694, 3.912, 10.741], [3.67, 5.379, 10.741], [5.646, 6.846, 10.741], [0.0, 0.0, 10.741], [1.976, 1.467, 10.741], [3.952, 2.934, 10.741], [5.928, 4.401, 10.741], [4.235, 0.489, 10.741], [6.211, 1.956, 10.741], [8.187, 3.423, 10.741], [8.469, 0.978, 10.741], [2.823, 0.326, 10.741], [-2.258, 7.172, 10.741], [-0.282, 8.639, 10.741], [7.058, 0.815, 10.741], [0.0, 6.194, 10.741], [1.976, 7.661, 10.741], [3.952, 9.128, 10.741], [0.282, 3.749, 10.741], [2.258, 5.216, 10.741], [4.235, 6.683, 10.741], [-4.517, 8.15, 10.741], [0.565, 1.304, 10.741], [2.541, 2.771, 10.741], [4.517, 4.238, 10.741], [6.493, 5.705, 10.741], [4.799, 1.793, 10.741], [6.775, 3.26, 10.741], [-1.976, 4.727, 10.741], [9.034, 2.282, 10.741], [-3.105, 8.313, 7.389], [-2.823, 5.868, 7.389], [-0.847, 7.335, 7.389], [1.129, 8.802, 7.389], [-0.565, 4.89, 7.389], [1.412, 6.357, 7.389], [3.388, 7.824, 7.389], [-0.282, 2.445, 7.389], [1.694, 3.912, 7.389], [3.67, 5.379, 7.389], [5.646, 6.846, 7.389], [0.0, 0.0, 7.389], [1.976, 1.467, 7.389], [3.952, 2.934, 7.389], [5.928, 4.401, 7.389], [4.235, 0.489, 7.389], [6.211, 1.956, 7.389], [8.187, 3.423, 7.389], [8.469, 0.978, 7.389], [1.412, 0.163, 7.389], [-3.67, 7.009, 7.389], [-1.694, 8.476, 7.389], [5.646, 0.652, 7.389], [-1.412, 6.031, 7.389], [0.565, 7.498, 7.389], [2.541, 8.964, 7.389], [-1.129, 3.586, 7.389], [0.847, 5.053, 7.389], [2.823, 6.52, 7.389], [4.799, 7.987, 7.389], [9.881, 1.141, 7.389], [1.129, 2.608, 7.389], [3.105, 4.075, 7.389], [5.082, 5.542, 7.389], [3.388, 1.63, 7.389], [5.364, 3.097, 7.389], [7.34, 4.564, 7.389], [7.622, 2.119, 7.389]]}}], "run_times": ["starting structure from the learned potential PET-MAD (150 atoms): 101 s on 16 vCPUs (AMD EPYC).", "r²SCAN+rVV10 relaxation in our DFT code (150 atoms): 544 s on 60 vCPUs (AMD EPYC).", "r²SCAN+rVV10 single point in our DFT code (150 atoms): 145 s on 60 vCPUs (AMD EPYC).", "r²SCAN+rVV10 single points on the whole and its two parts in our DFT code (150 atoms): 60 s on 60 vCPUs (AMD EPYC)."]}